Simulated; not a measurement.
{"material": "Pnma Co₂Si(100) on Fm-3m CaF₂(111)", "family": "metals on semiconductors and insulators", "design": {"substrate": "CaF2", "film": "Co2Si", "fit": 1}, "method": "One abrupt interface between two stoichiometric slabs in vacuum, at 0 K, with the film strained to the substrate. Indices are on the axes of each space group's standard setting. Each crystal was relaxed beforehand in r²SCAN+rVV10 in VASP. The learned potential PET-MAD ranked its faces and endings, and with D3 chose the arrangement, and but for magnetic metals and some other magnets set the film's thinning and inner displacements and each slab's far face, which DFT holds as they are. r²SCAN+rVV10 in our DFT code (PAW, 480 eV, dipole correction) relaxed up to 6 Å on each side of the interface, and the same atoms of each slab alone, for up to three pairs of endings. The values are those of the pair with the highest work of separation less the cost of its two cuts, which is the potential's less what the bare slabs gain in DFT. Band edges are those of the unstrained bulk crystals in HSE06, plus any spin–orbit shift from r²SCAN in VASP, lined up by the atoms' potentials in each slab's middle, and followed to the interface along any field there.", "check_against_measurements": {"summary": "The barriers were compared with published measurements on 249 pairs, whatever face was measured and with a pair's two barriers related by its measured gap, and were 0.45 eV off for electrons and 0.53 for holes (root mean square), with the largest misses on wide gaps. Their differences between two substrates under one metal beat predicting none, though for electrons only narrowly without the gaps of over 5 eV, but those between two metals on one substrate didn't: they were 0.44 eV off against 0.38, though 70% of those measured at 0.2 eV or more had the right sign. The works were compared with those of 62 pairs, mostly from liquid drops on ceramics or glass and then raised by 28% (the median by which the solid metals' calculated surface energies exceed their liquids' measured surface tensions), and were 0.76 J/m² too high on average, most of all on nitrides, SiC and diamond, and their differences were worse than predicting none (1.04 against 0.54 J/m²). The dipole is unchecked. Where two metals' barriers were calculated to differ by 0.65 eV or more, the measured difference was typically a third of that, so a ranking of metals is the calculation's, and may not hold in real contacts. The 25 electron barriers that were calculated at 0.6 eV or less, with 1.5 eV or more for holes, were 0.5 eV too low on average. About a fifth of the library was added after this comparison: most of its magnets, ordered alloys and semimetals, every crystal of over 24 atoms, and those with Pr, Nd or a noble gas. Eleven electron barriers with those metals, seven of them Cr's, were then 0.77 eV off, or 0.43 without Cr on BN, which was 2.2 eV too low. Three more were stopped unfinished.", "properties": {"electron barrier": {"bar": "missed, with an error in a change of substrate of 0.63 eV, against a bar of 0.40 and 1.31 for predicting no change", "least_change_taken_as_resolved": "0.65 eV"}, "hole barrier": {"bar": "missed, with an error in a change of substrate of 0.80 eV, against a bar of 0.40 and 1.71 for predicting no change", "least_change_taken_as_resolved": "0.8 eV"}}, "failed": {"a barrier's change between two metals on one substrate": "an error of 0.44 eV, against a bar of 0.40 and 0.38 for predicting no change", "work of separation": "an error in a change of 1.04 J/m², against a bar of 0.45 and 0.54 for predicting no change"}}, "known_limit": "Against measurements of liquid metals on crystals with a gap, this method's works of separation did worse than predicting no change. They are those of ideal, clean faces, and can be many times the measured ones, above all on diamond, SiC and nitrides. Our DFT code often warns that a k-mesh, which is shifted off Γ, lacks the crystal's symmetry. For 107 bulk crystals with that warning, the HSE06 gaps were within 0.1 eV of VASP's. Its effect on the slabs is untested.", "warnings": ["Co₂Si is taken to have no magnetic order, and so has no spin here, whether or not r²SCAN would give it a moment.", "Nothing tests how far the two crystals would react in time, or whether this interface could be grown. Other faces, endings or oxygen contents can give very different values."], "substrate": {"formula": "CaF2", "space_group": "Fm-3m", "lattice_lengths_A": [5.427, 5.427, 5.427], "face": "(111)", "cells_in_the_ending": 1, "outer_planes_before_relaxing": "F, Ca at 0.8 Å, F at 1.6 Å", "on_the_relaxed_bare_face": "each element's outermost atom lies at a depth of 0.0 Å for F and 0.8 Å for Ca", "hse06_gap_eV": 9.49, "r2scan_rvv10_gap_without_spin_orbit_coupling_eV": 7.94, "spin_orbit_coupling_included": false, "bare_ionisation_energy_eV": 9.65, "bare_electron_affinity_eV": 0.16}, "film": {"formula": "Co2Si", "space_group": "Pnma", "lattice_lengths_A": [4.798, 3.659, 6.982], "face": "(100)", "cells_in_the_ending": 1, "outer_planes_before_relaxing": "Co, Co at 0.4 Å, CoSi at 1.1 Å, CoSi at 1.7 Å", "on_the_relaxed_bare_face": "each element's outermost atom lies at a depth of 0.0 Å for Co and 0.6 Å for Si", "note": "The lattice lengths are the unstrained crystal's, and the bare levels the strained film's.", "bare_work_function_eV": 4.11}, "fit": "1 cell of Co₂Si(100) on 2 of CaF₂(111), with [010] along [10-1], in 25.5 Å² and 66 atoms; the film is strained by +4.9% and −4.8% in the plane and +0.3% along its normal", "values": {"electron_barrier_eV": 3.2, "hole_barrier_eV": 6.29, "work_of_separation_J_per_m2": 1.36, "shortest_distance_across_A": 1.97, "interface_dipole_eV": 0.75}, "standard_errors": {}, "definitions": {"electron_barrier_eV": "The substrate's conduction edge less the Fermi level.", "hole_barrier_eV": "The Fermi level less the substrate's valence edge.", "work_of_separation_J_per_m2": "The energy to part the interface into two relaxed slabs, with the film still strained.", "shortest_distance_across_A": "The shortest distance between an atom of the substrate and one of the film.", "interface_dipole_eV": "How far joining raises the film's levels against the substrate's, from where a common vacuum level puts them."}, "search": ["the learned potential PET-MAD, with D3's dispersion, relaxed 48 placings of 3 pairs of endings, and has a work of separation of 1.48 J/m² for this one", "CaF₂ ends, before relaxing and in one cell of its face, in F, Ca at 0.8 Å, F at 1.6 Å", "Co₂Si ends, before relaxing and in one cell of its face, in Co, Co at 0.4 Å, CoSi at 1.1 Å, CoSi at 1.7 Å"], "other_endings": ["in the same DFT with Co₂Si ending in Co, CoSi at 0.7 Å, CoSi at 1.3 Å, Co at 2.0 Å, which ranks 0.46 J/m² behind: electron barrier 3.87 eV, hole barrier 5.62 eV, dipole +0.51 eV and work of separation 0.89 J/m², with a bare work function of 4.54 eV for Co₂Si and Co–F nearest across (its joined cell's furthest atom, of Co, moved 0.33 Å)", "in the same DFT with Co₂Si ending in CoSi, CoSi at 0.7 Å, Co at 1.4 Å, Co at 1.8 Å, which ranks 0.66 J/m² behind: electron barrier 3.74 eV, hole barrier 5.75 eV, dipole +0.93 eV and work of separation 0.71 J/m², with a bare work function of 4.83 eV for Co₂Si and Co–F nearest across (its joined cell's furthest atom, of Si, moved 0.26 Å)"], "bonding": "shortest distance across 1.97 Å (Co–F, the film's atom first); contacts within 1.17 times their covalent radii and 0.7 Å of both atoms' shortest: Co–F 7.8 per nm² at 1.97–1.99 Å", "structure": {"cell_A": [[3.837, 0.0, 0.0], [0.0, 6.647, 0.0], [0.0, 0.0, 43.2]], "symbols": "F Ca F F Ca F F Ca F F Ca F F Ca F F Ca F F Ca F F Ca F F Ca F F Ca F F Ca F F Ca F Co Si Si Co Co Co Co Si Si Co Co Co Co Si Si Co Co Co Co Si Si Co Co Co Co Si Si Co Co Co", "substrate_atoms": 36, "positions_from_the_learned_potential_A": [[0.0, 0.0, 6.57], [1.92, 1.11, 7.38], [0.0, 2.22, 8.17], [1.92, 1.11, 9.71], [3.83, 2.21, 10.5], [0.0, 6.64, 11.29], [0.0, 2.22, 12.86], [0.0, 0.0, 13.64], [1.92, 1.11, 14.42], [0.0, 0.0, 15.99], [1.92, 1.11, 16.77], [0.0, 2.22, 17.56], [1.92, 1.11, 19.17], [3.84, 2.22, 19.87], [0.0, 0.0, 20.73], [0.0, 2.21, 22.29], [3.84, 0.01, 23.02], [1.92, 1.12, 23.83], [1.92, 3.33, 6.57], [0.0, 4.43, 7.38], [1.92, 5.54, 8.17], [0.0, 4.43, 9.71], [1.92, 5.54, 10.5], [1.92, 3.32, 11.29], [1.92, 5.54, 12.86], [1.92, 3.32, 13.64], [0.0, 4.43, 14.42], [1.92, 3.32, 15.99], [0.0, 4.43, 16.77], [1.92, 5.54, 17.56], [0.0, 4.43, 19.17], [1.92, 5.54, 19.88], [1.92, 3.33, 20.74], [1.92, 5.56, 22.3], [1.92, 3.32, 23.01], [3.84, 4.43, 23.74], [0.01, 0.02, 36.63], [0.01, 2.23, 36.46], [1.93, 5.53, 36.17], [1.93, 3.29, 35.79], [1.92, 1.01, 35.36], [0.01, 4.58, 35.19], [0.0, 2.31, 34.23], [0.01, 0.05, 34.31], [1.92, 3.39, 33.6], [1.93, 5.62, 33.73], [1.92, 1.26, 32.93], [0.01, 4.25, 32.67], [0.0, 6.54, 32.0], [0.01, 2.12, 31.83], [1.92, 5.44, 31.39], [1.92, 3.22, 31.26], [1.92, 0.88, 30.53], [0.0, 4.67, 30.29], [0.0, 2.32, 29.59], [0.01, 0.11, 29.39], [1.92, 3.44, 29.03], [1.93, 5.66, 28.78], [1.92, 1.37, 28.12], [0.01, 4.21, 27.94], [0.01, 6.6, 27.13], [0.01, 2.17, 26.64], [1.93, 5.61, 26.45], [1.92, 3.39, 26.69], [1.92, 1.11, 25.8], [0.01, 4.48, 25.68]], "relaxed_positions_A": [[0.0, 0.0, 6.57], [1.92, 1.11, 7.38], [0.0, 2.22, 8.17], [1.92, 1.11, 9.71], [3.83, 2.21, 10.5], [0.0, 6.64, 11.29], [0.0, 2.22, 12.86], [0.0, 0.0, 13.64], [1.92, 1.11, 14.42], [0.0, 0.0, 15.99], [1.92, 1.11, 16.77], [0.0, 2.22, 17.56], [1.92, 1.11, 19.13], [3.84, 2.22, 19.91], [0.0, 0.0, 20.69], [0.0, 2.2, 22.26], [3.84, 0.01, 23.05], [1.92, 1.12, 23.73], [1.92, 3.33, 6.57], [0.0, 4.43, 7.38], [1.92, 5.54, 8.17], [0.0, 4.43, 9.71], [1.92, 5.54, 10.5], [1.92, 3.32, 11.29], [1.92, 5.54, 12.86], [1.92, 3.32, 13.64], [0.0, 4.43, 14.42], [1.92, 3.32, 15.99], [0.0, 4.43, 16.77], [1.92, 5.54, 17.56], [0.0, 4.43, 19.13], [1.92, 5.54, 19.91], [1.92, 3.33, 20.71], [1.92, 5.56, 22.26], [1.92, 3.32, 23.05], [3.84, 4.43, 23.64], [0.0, 0.0, 36.57], [0.01, 2.22, 36.4], [1.92, 5.51, 36.11], [1.93, 3.27, 35.73], [1.92, 1.0, 35.3], [0.01, 4.57, 35.13], [0.0, 2.29, 34.17], [0.01, 0.04, 34.25], [1.92, 3.37, 33.54], [1.92, 5.6, 33.67], [1.92, 1.24, 32.87], [0.0, 4.23, 32.61], [0.0, 6.52, 31.94], [0.0, 2.1, 31.76], [1.92, 5.43, 31.33], [1.92, 3.2, 31.2], [1.92, 0.85, 30.46], [0.0, 4.66, 30.21], [0.0, 2.31, 29.52], [0.0, 0.1, 29.29], [1.92, 3.41, 28.96], [1.92, 5.63, 28.7], [1.92, 1.34, 28.05], [0.0, 4.23, 27.87], [0.0, 6.6, 27.04], [0.0, 2.18, 26.49], [1.92, 5.59, 26.33], [1.92, 3.37, 26.66], [1.92, 1.11, 25.72], [0.0, 4.48, 25.61]], "largest_force_eV_per_A": 0.052}, "notes_on_the_results": {"warnings": ["Co₂Si relaxed to a volume 6% under that of the measured structure from which it started."]}, "run_times": ["structure search with the learned potential PET-MAD and D3 (66 atoms): 208 s on 16 vCPUs (AMD EPYC).", "r²SCAN+rVV10 potentials and edges of a bulk crystal in our DFT code (3 atoms): 9 s on 16 vCPUs (Intel Xeon).", "HSE06 band edges of a bulk crystal in our DFT code (3 atoms): 5 s on 16 vCPUs (Intel Xeon).", "r²SCAN+rVV10 relaxation of a slab in our DFT code, 7 runs (30 to 66 atoms): 40 to 272 s each on 16 vCPUs (AMD EPYC).", "r²SCAN+rVV10 single point of a slab in our DFT code, 7 runs (30 to 66 atoms): 29 to 139 s each on 16 vCPUs (AMD EPYC)."]}